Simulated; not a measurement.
{"step": "Rh(acac)3* → Rh(acac)2* + acac*", "covered_by": "B*, 20 in the cell, or 11.2 a nm²", "abbreviations": {"acac": "acetylacetonate, C5H7O2"}, "face": "Rh(211)", "about": "Part of a network of reactions for the thermal atomic layer deposition of Rh on itself. The slab was cut from the crystal at rev-vdW-DF2's lattice (a = 3.811 Å), and is 8.4 Å thick, with its lowest 50% of atoms held. It has (111) terraces three atoms wide, between (100) steps. In rev-vdW-DF2's tests of this slab with Cl, CO and an adatom, a finer k-mesh than the energies' moved an energy of adsorption by up to 0.02 eV (1.3%), a wider cell (where the site was the same) by 0.006 eV (0.4%), and more held layers by 0.03 eV (1.7%), where the percentages are of those energies' mean size. The clean slab has no moment in rev-vdW-DF2, but r²SCAN+rVV10 has a magnetic state that is 2 meV an atom lower, which isn't used.", "method": "Plane-wave PAW DFT in our DFT code. rev-vdW-DF2 made the structures and vibrations, from starts that learned potentials proposed, and r²SCAN+rVV10, optB88-vdW and RPBE are single points on those structures. optB88-vdW is close kin to rev-vdW-DF2, so their agreement shows little. RPBE has no dispersion, so it binds large fragments too weakly, to the slab and to each other. A star marks what is adsorbed. Energies are electronic, with no zero-point energy unless they say so. PET-MAD ran with D3 dispersion. The slab is Rh120, with its lowest 60 atoms held, in a cell of 1.78 nm² by 30 Å, with a dipole correction. Its k-mesh is 2×2 shifted for structures and 2×2 shifted for energies, which are extrapolated from a Gaussian smearing of 0.2 eV. Each energy had a search for lower electronic states. rev-vdW-DF2's also tested for a magnet, and the other methods have spin only where it found one. In a bond or a structure the slab's atoms are marked (s) and the layer's (l), and z is from the slab's highest atom under the layer alone. Atoms count as bonded within 1.22 times the sum of their covalent radii plus 0.1 Å, and hollows of different stacking aren't told apart. Wavenumbers are with the slab held still, so by the reduced mass the stretch of a bond to one of its atoms is too low, by up to about half where that atom is much the lighter. The layer is held still too, so the stretch of a heavy atom's bond to one of its light atoms can be several times too low. The layer serves as the surface. Its atoms stay near their places in the lowest arrangement found in which all touch the slab, and none of the slab's moves by over about 1.8 Å. Each energy is taken against that layer alone. Whatever the equation names is added to the whole layer. Whether such a layer would form, or last at a process's temperature, isn't tested here. Each reactant and product is at its lowest found, in a cell of its own with the whole layer. But Rh(acac)3* was sought by landing the free molecule, so a lower form may lie behind a barrier. A path may pass through such a form, and the values still count from the given one.", "the_layer_alone_in_rev-vdW-DF2": {"copies_by_their_bonds": {"B to 5 Rh": 11, "B to 6 Rh": 6, "B to 7 Rh": 2, "B to 3 Rh": 1}, "contacts_of_bonding_length_between_copies": {"B–B": 2}, "copies_under_a_slab_atom": 9, "it_rebuilds_the_face": "It moves atoms of the slab by up to about 1.6 Å."}, "search": "The learned potential PET-MAD began 32 scans, and refined the lowest. DFT tried 3 of its lowest paths, and a lower one may exist. Moves between sites are taken to be faster than the step.", "known_errors": ["Against 15 barriers of small molecules on Ru, Rh, Ir and NiAl, derived from measurements (three are those of functionals that match molecular beams, one of them RPBE), the mean absolute error was 0.41 eV (46% of the mean size) in rev-vdW-DF2, 0.50 (55%) in r²SCAN+rVV10, 0.35 (39%) in optB88-vdW and 0.16 (18%) in RPBE. On average rev-vdW-DF2 put the 7 from the gas 0.56 eV (77%) too low, the 5 splittings on the surface 0.29 eV (31%) too low and the 3 recombinations 0.28 eV (22%) too high. In rev-vdW-DF2, 29 differences between them of over 0.2 eV (0.87 on average) were 58% off, and 86% had the right sign. So rev-vdW-DF2 missed our pass mark (0.2 eV and 25%, with differences under 50% off and 85% right in sign). RPBE met it. Trends between faces are barely tested. No measured case had a halogen, a precursor or a large ligand, or was on Mo or a silicide.", "In all 26 whole reactions that were checked against tabulated enthalpies (of metal halides, carbonyls and RuO₄), all four methods put the way from the gaseous precursor to the film too far uphill, by a mean 1.6 to 1.9 eV a molecule (47% to 57% of the mean size). Their spread doesn't show this error, and how it's shared among the steps is unknown.", "That check is of clean faces. Among spectators only two values were checked, water's binding among O on Ru and CO's barrier to burning among O on Rh (with 0.44 of a layer, against the measured 0.5), and the mean absolute error was 0.18 eV (20% of the mean size) in rev-vdW-DF2, 0.33 (37%) in r²SCAN+rVV10, 0.18 (21%) in optB88-vdW and 0.27 (30%) in RPBE. These are too few for a pass.", "A lower arrangement may exist. A fragment that is no step's reactant has seldom had such a start.", "Of 161 random states and tops on covered faces, a search twice as long from another seed found one lower by over 0.1 eV for 29 (18%), by 1.12 eV at most, and only a higher one for 25. It found one for 1 of the 2 that had none.", "In 14 random cases with no spin in the narrower cells, VASP's r²SCAN+rVV10 gave the saddles' heights over their two ends within 0.008 eV of this program's on average (1.0% of their mean size), and 0.04 eV at worst."], "outcome": "The top is a saddle that was converged on DFT's forces, with a negative curvature along its mode. DFT relaxations from its two sides gave the structures before and after it. Those could stop at 0.05 eV/Å, so either may be a shelf and no true minimum. It's the highest point of a path of several stages, not all of which DFT followed. ", "top_above_the_reactants_eV": {"covered": {"rev-vdW-DF2": 1.33, "r²SCAN+rVV10": 1.31, "optB88-vdW": 1.21, "RPBE": 1.87, "range": "0.66 eV, 46% of their mean size (0.12 eV without RPBE)"}, "clean": {"rev-vdW-DF2": 1.03, "r²SCAN+rVV10": 0.88, "optB88-vdW": 1.08, "RPBE": 2.02}}, "top_above_the_free_molecule_eV": {"covered": {"rev-vdW-DF2": -1.31, "r²SCAN+rVV10": -1.83, "optB88-vdW": -1.51, "RPBE": 2.56, "range": "4.39 eV, 244% of their mean size (0.52 eV without RPBE)", "signs": "differ, but only by RPBE's"}, "clean": {"rev-vdW-DF2": -1.8, "r²SCAN+rVV10": -2.61, "optB88-vdW": -1.9, "RPBE": 2.05}}, "rise_of_the_top_from_the_clean_face_eV": {"rev-vdW-DF2": 0.49, "r²SCAN+rVV10": 0.78, "optB88-vdW": 0.39, "RPBE": 0.52, "range": "0.39 eV, 72% of their mean size (0.39 eV without RPBE)", "signs": "agree"}, "rates": {"about": "By transition-state theory, at kT/h over the highest in free energy of the top and the two sides, with no tunnelling, diffusion or count of equivalent paths. Where two fragments meet, a constant is per site, and is to be multiplied by both coverages. The adsorbate's atoms vibrate harmonically on a rigid slab, with imaginary modes and those under 50 cm⁻¹ raised to that, which understates the entropy of what is loosely bound. They leave out the layer's own vibrations and the entropy of its arrangements. The products apart have no energy here, so no rise to them is counted.", "°C": [200, 300, 400], "forward": {"rev-vdW-DF2_zero_point_change_to_the_top_eV": -0.12, "rev-vdW-DF2_prefactor_over_the_top_at_300_°C_per_s": "1.0e+13", "log10_rate_constant_per_s": {"rev-vdW-DF2": [0.0, 2.4, 4.1], "r²SCAN+rVV10": [0.3, 2.6, 4.2], "optB88-vdW": [1.3, 3.5, 5.0], "RPBE": [-5.7, -2.4, 0.0], "range": [7.0, 5.9, 5.0], "range_without_RPBE": [1.3, 1.1, 0.9]}}, "from_the_gas": {"about": "Of an ideal gas that is trapped at every collision, and then either leaves or takes this step, on 15 sites a nm².", "collisions_per_site_and_s_at_10_Pa": [4000.0, 3700.0, 3400.0], "log10_chance_per_collision": {"rev-vdW-DF2": [0.0, 0.0, 0.0], "r²SCAN+rVV10": [0.0, 0.0, 0.0], "optB88-vdW": [0.0, 0.0, 0.0], "RPBE": [-35.3, -30.7, -27.3], "range": [35.3, 30.7, 27.3], "range_without_RPBE": [0.0, 0.0, 0.0]}}}, "in_rev-vdW-DF2": {"apart": {"Rh(acac)3*": "C to 1 Rh (×4); O to 1 B; O to 1 Rh"}, "along_the_path": {"before": {"eV_against_the_top_on_the_structures_mesh": -1.14, "parting_Rh1–O29_Å": 2.06, "bonded": "O to 1 Rh (×3); C to 1 Rh (×3)"}, "top": {"eV_against_the_top_on_the_structures_mesh": 0.0, "parting_Rh1–O29_Å": 2.23, "bonded": "C to 1 Rh (×5); O to 1 Rh (×4)"}, "after": {"eV_against_the_top_on_the_structures_mesh": -0.52, "parting_Rh1–O29_Å": 2.68, "bonded": "C to 1 Rh (×5); O to 1 Rh (×4)"}}, "at_the_top": {"bonds_to_the_slab_Å": {"C6–Rh(s)": [2.26], "O7–Rh(s)": [2.39], "C8–Rh(s)": [2.23], "O15–Rh(s)": [2.28], "C20–Rh(s)": [2.28], "O21–Rh(s)": [2.08], "C22–Rh(s)": [2.26], "C24–Rh(s)": [2.22], "O29–Rh(s)": [2.09]}, "own_bonds_Å": {"C2–C6": 1.51, "Rh1–O7": 2.15, "C6–O7": 1.32, "C6–C8": 1.48, "C8–C10": 1.44, "C10–C11": 1.49, "Rh1–O15": 2.06, "C10–O15": 1.31, "C16–C20": 1.52, "C20–O21": 1.32, "C20–C22": 1.45, "C22–C24": 1.47, "C24–C25": 1.52, "Rh1–O29": 2.23, "C24–O29": 1.36, "C30–C34": 1.5, "Rh1–O35": 2.0, "C34–O35": 1.29, "C34–C36": 1.4, "C36–C38": 1.41, "C38–C39": 1.51, "Rh1–O43": 1.99, "C38–O43": 1.28}, "bader_charge_e": -0.81, "bader_charges_e": {"Rh1": 1.13, "C2": 0.02, "C6": 0.61, "O7": -1.0, "C8": -0.11, "C10": 0.68, "C11": 0.01, "O15": -1.09, "C16": 0.02, "C20": 0.63, "O21": -1.04, "C22": -0.11, "C24": 0.54, "C25": 0.0, "O29": -1.0, "C30": 0.02, "C34": 0.74, "O35": -1.04, "C36": -0.05, "C38": 0.73, "C39": 0.02, "O43": -1.06}, "work_function_eV": {"the_layer_alone": 5.22, "with_it": 4.04}, "moment_of_the_cell_μB": 0.83, "wavenumbers_cm-1": "114i 34 52 58 67 72 87 89 96 97 114 119 130 146 154 164 166 171 176 179 187 201 209 212 221 222 226 248 251 263 279 283 306 319 342 361 365 379 403 415 423 446 459 472 523 528 533 550 576 607 613 627 647 673 770 772 816 838 861 862 876 929 936 940 952 971 976 989 990 991 994 1001 1010 1014 1017 1086 1119 1161 1182 1191 1218 1257 1274 1281 1310 1327 1329 1338 1341 1344 1348 1376 1382 1386 1387 1403 1412 1413 1416 1418 1419 1422 1424 1425 1427 1441 1506 1515 2840 2904 2919 2923 2945 2947 2948 2989 2991 2994 3003 3007 3016 3023 3032 3034 3036 3048 3050 3052 3107", "structure_Å": "Rh1 0.00 0.00 1.90; C2 -3.93 -1.33 2.51; H3 -4.53 -2.23 2.32; H4 -3.59 -1.34 3.56; H5 -4.55 -0.43 2.36; C6 -2.71 -1.28 1.62; O7 -2.11 -0.11 1.52; C8 -1.95 -2.54 1.47; H9 -2.28 -3.36 2.12; C10 -0.57 -2.60 1.08; C11 0.26 -3.81 1.36; H12 -0.35 -4.68 1.65; H13 0.87 -4.08 0.48; H14 0.97 -3.54 2.16; O15 0.07 -1.57 0.57; C16 3.77 2.95 2.39; H17 3.55 2.62 3.42; H18 4.72 2.50 2.08; H19 3.87 4.05 2.38; C20 2.64 2.47 1.49; O21 2.57 1.16 1.31; C22 1.53 3.37 1.25; H23 1.61 4.35 1.74; C24 0.16 3.01 0.87; C25 -0.97 3.75 1.57; H26 -0.79 4.83 1.60; H27 -1.92 3.55 1.06; H28 -1.05 3.36 2.60; O29 -0.12 1.74 0.51; C30 3.29 -1.52 4.16; H31 4.02 -1.41 3.35; H32 3.00 -2.58 4.19; H33 3.75 -1.23 5.11; C34 2.09 -0.67 3.83; O35 1.44 -1.06 2.79; C36 1.78 0.46 4.61; H37 2.40 0.64 5.48; C38 0.76 1.38 4.34; C39 0.54 2.55 5.28; H40 0.82 3.48 4.76; H41 1.15 2.46 6.19; H42 -0.52 2.63 5.54; O43 -0.03 1.38 3.33; Rh(s) -3.37 -0.65 -0.45; Rh(s) -2.73 -3.29 -0.47; Rh(s) 1.26 -1.24 -1.36; Rh(s) 2.89 3.44 -0.56; Rh(s) 3.45 0.72 -0.52; Rh(s) 0.11 4.09 -1.07; Rh(s) 0.68 1.48 -1.40"}}, "notes": ["Rh(acac)3* is taken as it lands from the gas, with no full bond from its Rh to the slab. A form with one may be much lower, and may be the one in which it lands on another face.", "On the clean face, the reactants are still whole on both sides of the saddle, so it only changes how they're bound.", "In RPBE the reactant lies above the free molecule at this structure, so barriers and rates from that state mean little there."], "doubts": ["Some of these results are doubtful; see the notes after them."], "notes_on_the_results": {"doubts": ["Rh(acac)3* moves an atom of the slab or the layer by 0.98 Å, so it doesn't simply lie on the face as that was cut.", "The top has a moment, but r²SCAN+rVV10 would make the whole slab a magnet. So that method ran without spin, and its energy includes rev-vdW-DF2's change with spin, of -0.04 eV."]}, "run_times": ["a search for a fragment's layers with the learned potential PET-MAD (162 atoms): 10,032 s on 16 vCPUs (AMD EPYC).", "anneals by molecular dynamics, and relaxations with a learned potential, and not DFT (140 atoms): 76 s on one shared H100.", "relaxations with a learned potential, and not DFT (140 atoms): 1 s on one shared H100.", "rev-vdW-DF2 relaxation of a slab in our DFT code, 4 runs (140 atoms): 194 to 329 s each on 16 vCPUs (AMD EPYC).", "rev-vdW-DF2 single point on a slab in our DFT code, with a search for lower electronic states, 5 runs (140 to 183 atoms): 125 to 1,225 s each on 16 vCPUs (AMD EPYC, Intel Xeon).", "a search for a fragment's poses with the learned potential PET-MAD (183 atoms): 3,098 s on 16 vCPUs (Intel Xeon).", "a search for a step's saddles with the learned potential PET-MAD (183 atoms): 5,373 s on 16 vCPUs (Intel Xeon).", "rev-vdW-DF2 search for a saddle and its ends in our DFT code, with the learned potential PET-MAD choosing the steps (183 atoms): 19,528 s on 16 vCPUs (Intel Xeon).", "r²SCAN+rVV10 single point on a slab in our DFT code, with a search for lower electronic states, 2 runs (140 to 183 atoms): 520 to 1,135 s each on 16 vCPUs (Intel Xeon).", "optB88-vdW single point on a slab in our DFT code, with a search for lower electronic states, 2 runs (140 to 183 atoms): 140 to 1,415 s each on 16 vCPUs (AMD EPYC, Intel Xeon).", "RPBE single point on a slab in our DFT code, with a search for lower electronic states, 2 runs (140 to 183 atoms): 120 to 493 s each on 16 vCPUs (AMD EPYC, Intel Xeon).", "rev-vdW-DF2 force constants of an adsorbate by finite differences in our DFT code, 8 runs (183 atoms): 2,789 to 7,599 s each on 16 vCPUs (AMD EPYC, Intel Xeon)."]}